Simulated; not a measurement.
{"step": "Mo(N(CH3)2)4* → Mo(N(CH3)2)3* + N(CH3)2*", "covered_by": "N(CH3)2*, 6 in the cell, or 3.4 a nm²", "face": "Mo(110)", "about": "Part of a network of reactions for the thermal atomic layer deposition of Mo on itself. The slab was cut from the crystal at rev-vdW-DF2's lattice (a = 3.149 Å), and is 6.7 Å thick, with its lowest 50% of atoms held. In rev-vdW-DF2's tests of this slab with Cl, CO and an adatom, a finer k-mesh than the energies' moved an energy of adsorption by up to 0.03 eV (1.5%), a wider cell (where the site was the same) by 0.02 eV (0.8%), and more held layers by 0.02 eV (0.9%), where the percentages are of those energies' mean size. ", "method": "Plane-wave PAW DFT in our DFT code. rev-vdW-DF2 made the structures and vibrations, from starts that learned potentials proposed, and r²SCAN+rVV10, optB88-vdW and RPBE are single points on those structures. optB88-vdW is close kin to rev-vdW-DF2, so their agreement shows little. RPBE has no dispersion, so it binds large fragments too weakly, to the slab and to each other. A star marks what is adsorbed. Energies are electronic, with no zero-point energy unless they say so. PET-MAD ran with D3 dispersion. The slab is Mo100, with its lowest 50 atoms held, in a cell of 1.75 nm² by 25 Å, with a dipole correction. Its k-mesh is 2×2 shifted for structures and 3×3 for energies, which are extrapolated from a Gaussian smearing of 0.2 eV. Each energy had a search for lower electronic states. rev-vdW-DF2's also tested for a magnet, and the other methods have spin only where it found one. In a bond or a structure the slab's atoms are marked (s) and the layer's (l), and z is from the slab's highest atom under the layer alone. Atoms count as bonded within 1.22 times the sum of their covalent radii plus 0.1 Å, and hollows of different stacking aren't told apart. Wavenumbers are with the slab held still, so by the reduced mass the stretch of a bond to one of its atoms is too low, by up to about half where that atom is much the lighter. The layer is held still too, so the stretch of a heavy atom's bond to one of its light atoms can be several times too low. The layer's copies are spectators, and whatever the equation names is added to them. Every structure has that same count, which stay whole on the slab but are arranged anew, and its energy is taken against the layer alone, as its own search arranged it, which needn't be the lowest way. What is added can squeeze the spectators into the rest of a small cell, which can cost more than on a wide face at this coverage. Only a metal atom that is added, bare or in a complex, may bond to spectators, and not if one of its ligands is their like. Any other bond to one counts as another species, and so as another step. Whether such a layer would form, or last at a process's temperature, isn't tested here. Each reactant and product is at its lowest found, in a cell of its own with the whole layer. But Mo(N(CH3)2)4* was sought by landing the free molecule, so a lower form may lie behind a barrier. A path may pass through such a form, and the values still count from the given one.", "the_layer_alone_in_rev-vdW-DF2": {"copies_by_their_bonds": {"N to 2 Mo": 4, "H to 1 Mo; N to 2 Mo": 2}}, "search": "The learned potential PET-MAD began 18 scans and 40 guesses with the bonds half made, tried tops in 64 further arrangements of the spectators, and refined the lowest. DFT tried 3 of its lowest paths, and a lower one may exist. Moves between sites, of the spectators too, are taken to be faster than the step.", "known_errors": ["Against 15 barriers of small molecules on Ru, Rh, Ir and NiAl, derived from measurements (three are those of functionals that match molecular beams, one of them RPBE), the mean absolute error was 0.41 eV (46% of the mean size) in rev-vdW-DF2, 0.50 (55%) in r²SCAN+rVV10, 0.35 (39%) in optB88-vdW and 0.16 (18%) in RPBE. On average rev-vdW-DF2 put the 7 from the gas 0.56 eV (77%) too low, the 5 splittings on the surface 0.29 eV (31%) too low and the 3 recombinations 0.28 eV (22%) too high. In rev-vdW-DF2, 29 differences between them of over 0.2 eV (0.87 on average) were 58% off, and 86% had the right sign. So rev-vdW-DF2 missed our pass mark (0.2 eV and 25%, with differences under 50% off and 85% right in sign). RPBE met it. Trends between faces are barely tested. No measured case had a halogen, a precursor or a large ligand, or was on Mo or a silicide.", "In all 26 whole reactions that were checked against tabulated enthalpies (of metal halides, carbonyls and RuO₄), all four methods put the way from the gaseous precursor to the film too far uphill, by a mean 1.6 to 1.9 eV a molecule (47% to 57% of the mean size). Their spread doesn't show this error, and how it's shared among the steps is unknown.", "That check is of clean faces. Among spectators only two values were checked, water's binding among O on Ru and CO's barrier to burning among O on Rh (with 0.44 of a layer, against the measured 0.5), and the mean absolute error was 0.18 eV (20% of the mean size) in rev-vdW-DF2, 0.33 (37%) in r²SCAN+rVV10, 0.18 (21%) in optB88-vdW and 0.27 (30%) in RPBE. These are too few for a pass.", "A lower arrangement may exist. A fragment that is no step's reactant has seldom had such a start.", "Of 161 random states and tops on covered faces, a search twice as long from another seed found one lower by over 0.1 eV for 29 (18%), by 1.12 eV at most, and only a higher one for 25. It found one for 1 of the 2 that had none.", "In 14 random cases with no spin in the narrower cells, VASP's r²SCAN+rVV10 gave the saddles' heights over their two ends within 0.008 eV of this program's on average (1.0% of their mean size), and 0.04 eV at worst."], "outcome": "The top is a saddle that was converged on DFT's forces, with a negative curvature along its mode. DFT relaxations from its two sides gave the structures before and after it. Those could stop at 0.05 eV/Å, so either may be a shelf and no true minimum.", "top_above_the_reactants_eV": {"covered": {"rev-vdW-DF2": 0.38, "r²SCAN+rVV10": 0.36, "optB88-vdW": 0.37, "RPBE": 0.35, "range": "0.03 eV, 8% of their mean size (0.02 eV without RPBE)"}, "clean": {"rev-vdW-DF2": 0.05, "r²SCAN+rVV10": 0.05, "optB88-vdW": 0.04, "RPBE": -0.04}}, "top_above_the_free_molecule_eV": {"covered": {"rev-vdW-DF2": -0.48, "r²SCAN+rVV10": -0.91, "optB88-vdW": -0.55, "RPBE": 4.43, "range": "5.34 eV, 335% of their mean size (0.43 eV without RPBE)", "signs": "differ, but only by RPBE's"}, "clean": {"rev-vdW-DF2": -3.96, "r²SCAN+rVV10": -4.35, "optB88-vdW": -3.94, "RPBE": -0.52}}, "rise_of_the_top_from_the_clean_face_eV": {"rev-vdW-DF2": 3.48, "r²SCAN+rVV10": 3.44, "optB88-vdW": 3.39, "RPBE": 4.95, "range": "1.56 eV, 41% of their mean size (0.09 eV without RPBE)", "signs": "agree"}, "entrance": "PET-MAD pressed the molecule through the layer onto the slab and lifted it off in several ways, and DFT relaxed only the highest point of the lowest one or two, with the height of its centre held and springs that keep its bonds from stretching far, which can raise it. A point whose layer then moved by over 0.8 Å is passed over, so the easiest way in may be lower. It lay 5.4 Å from the slab, and at 0.66 eV against the free molecule in rev-vdW-DF2. It was still 1.5 Å above the layer there, so that energy probably comes from bending the molecule or rearranging the layer, which weren't told apart. It may be a real cost of getting ready to bind, or may be the search's. The layer moved by up to 0.4 Å in that relaxation, so a point further in may lie higher.", "rates": {"about": "By transition-state theory, at kT/h over the highest in free energy of the top and the two sides, with no tunnelling, diffusion or count of equivalent paths. Where two fragments meet, a constant is per site, and is to be multiplied by both coverages. The adsorbate's atoms vibrate harmonically on a rigid slab, with imaginary modes and those under 50 cm⁻¹ raised to that, which understates the entropy of what is loosely bound. They leave out the layer's own vibrations and the entropy of its arrangements. The products apart have no energy here, so no rise to them is counted.", "°C": [200, 300, 400], "forward": {"rev-vdW-DF2_zero_point_change_to_the_top_eV": -0.02, "rev-vdW-DF2_prefactor_over_the_top_at_300_°C_per_s": "5.8e+12", "log10_rate_constant_per_s": {"rev-vdW-DF2": [8.9, 9.6, 10.1], "r²SCAN+rVV10": [9.1, 9.8, 10.2], "optB88-vdW": [9.0, 9.7, 10.2], "RPBE": [9.3, 9.9, 10.4], "range": [0.4, 0.3, 0.3], "range_without_RPBE": [0.2, 0.2, 0.1]}}, "from_the_gas": {"about": "Of an ideal gas that is trapped at every collision, and then either leaves or takes this step, on 15 sites a nm². It assumes a free way to where the path begins, which may be a ready hole in the layer, so the real chance may be orders of magnitude lower.", "collisions_per_site_and_s_at_10_Pa": [4900.0, 4400.0, 4100.0], "log10_chance_per_collision_if_the_way_in_is_free": {"rev-vdW-DF2": [-5.8, -6.7, -7.2], "r²SCAN+rVV10": [-1.3, -2.9, -4.0], "optB88-vdW": [-5.1, -6.1, -6.7], "RPBE": [-58.1, -49.8, -44.0], "range": [56.8, 46.9, 40.0], "range_without_RPBE": [4.5, 3.8, 3.2]}}}, "in_rev-vdW-DF2": {"apart": {"Mo(N(CH3)2)4*": "Mo to 4 Mo; N to 1 Mo (×3)"}, "along_the_path": {"before": {"eV_against_the_top_on_the_structures_mesh": -0.39, "parting_Mo1–N24_Å": 2.15, "bonded": "Mo to 4 Mo; N to 1 Mo (×3)"}, "top": {"eV_against_the_top_on_the_structures_mesh": 0.0, "parting_Mo1–N24_Å": 2.87, "bonded": "Mo to 4 Mo; N to 1 Mo (×3)"}, "after": {"eV_against_the_top_on_the_structures_mesh": -0.62, "parting_Mo1–N24_Å": 3.77, "bonded": "Mo to 4 Mo; N to 1 Mo (×2); N to 2 Mo"}}, "at_the_top": {"bonds_to_the_slab_Å": {"Mo1–Mo(s)": [2.69, 2.7, 2.92, 3.12], "N6–Mo(s)": [2.25], "N15–Mo(s)": [2.19], "N24–Mo(s)": [2.12]}, "own_bonds_Å": {"Mo1–N6": 2.08, "C2–N6": 1.47, "Mo1–C7": 2.44, "N6–C7": 1.45, "Mo1–H8": 2.05, "C7–H8": 1.16, "Mo1–N15": 2.13, "C11–N15": 1.46, "N15–C16": 1.46, "C20–N24": 1.45, "N24–C25": 1.46, "Mo1–N33": 2.1, "C29–N33": 1.45, "N33–C34": 1.45}, "bader_charge_e": -1.04, "bader_charges_e": {"Mo1": 1.09, "C2": 0.33, "N6": -1.08, "C7": 0.26, "C11": 0.26, "N15": -1.09, "C16": 0.28, "C20": 0.33, "N24": -1.09, "C25": 0.33, "C29": 0.35, "N33": -1.05, "C34": 0.34}, "work_function_eV": {"the_layer_alone": 3.29, "with_it": 3.05}, "wavenumbers_cm-1": "140i 69 77 99 110 116 132 143 156 163 170 180 194 203 223 237 244 251 260 265 276 283 285 296 303 305 319 325 344 355 380 403 460 485 497 503 515 536 537 895 920 927 934 996 1006 1021 1027 1037 1057 1059 1080 1084 1090 1094 1098 1118 1135 1136 1140 1163 1174 1180 1201 1259 1337 1356 1358 1364 1366 1374 1377 1384 1388 1395 1406 1408 1417 1420 1425 1434 1435 1438 1441 1452 1453 1458 1537 2308 2561 2591 2730 2798 2801 2825 2831 2839 2868 2871 2879 2890 2906 2908 2912 2948 2956 2985 3001 3010 3015 3089 3099", "to_the_nearest_spectators_Å": ["H28–H(l) 1.76", "H23–H(l) 1.79", "H17–H(l) 1.98"], "structure_Å": "Mo1 0.00 0.00 2.12; C2 -2.50 1.36 3.38; H3 -3.06 0.42 3.33; H4 -3.21 2.20 3.32; H5 -2.00 1.39 4.37; N6 -1.51 1.42 2.30; C7 -0.45 2.34 2.64; H8 0.59 1.96 2.28; H9 -0.51 3.28 2.04; H10 -0.39 2.59 3.71; C11 -0.29 -3.18 2.50; H12 -0.34 -3.42 3.59; H13 0.76 -3.17 2.20; H14 -0.83 -4.04 2.00; N15 -0.92 -1.93 2.13; C16 -2.31 -1.96 2.57; H17 -2.85 -1.09 2.13; H18 -2.44 -1.91 3.67; H19 -2.81 -2.88 2.21; C20 3.06 0.03 2.60; H21 2.28 0.79 2.66; H22 3.51 -0.09 3.60; H23 3.85 0.46 1.93; N24 2.59 -1.24 2.05; C25 2.86 -2.31 3.00; H26 2.15 -2.30 3.85; H27 3.88 -2.24 3.42; H28 2.80 -3.28 2.49; C29 -0.24 -1.03 5.14; H30 -0.77 -1.85 4.65; H31 -0.96 -0.52 5.82; H32 0.53 -1.49 5.80; N33 0.36 -0.12 4.19; C34 1.08 0.88 4.97; H35 0.41 1.39 5.70; H36 1.88 0.40 5.58; H37 1.55 1.65 4.36; Mo(s) 1.90 -1.36 0.05; Mo(s) 0.98 1.14 -0.12; Mo(s) -0.84 -1.42 0.00; Mo(s) -1.73 1.15 0.08; H(l) 2.01 -4.86 2.42; H(l) 4.34 2.07 2.51; H(l) -4.70 -0.60 2.63"}}, "notes": ["Where a top lies below the reactants or the products, the barrier is only the rise to the higher of those.", "In RPBE the reactant lies above the free molecule at this structure, so barriers and rates from that state mean little there."], "doubts": ["Some of these results are doubtful; see the notes after them."], "notes_on_the_results": {"doubts": ["In rev-vdW-DF2 1 of 4 starts of Mo(N(CH3)2)4* on the clean face didn't stay as they were. The lowest of those became Mo(N(CH3)2)3* + N(CH3)2*, 0.15 eV above the given state, which may be short-lived."]}, "run_times": ["a search for a fragment's layers with the learned potential PET-MAD (217 atoms): 5,768 s on 16 vCPUs (AMD EPYC).", "anneals by molecular dynamics, and relaxations with a learned potential, and not DFT (154 atoms): 103 s on one shared H100.", "relaxations with a learned potential, and not DFT (154 atoms): 1 s on one shared H100.", "rev-vdW-DF2 relaxation of a slab in our DFT code, 4 runs (154 atoms): 235 to 612 s each on 16 vCPUs (AMD EPYC, Intel Xeon).", "rev-vdW-DF2 single point on a slab in our DFT code, with a search for lower electronic states, 2 runs (154 atoms): 176 to 1,616 s each on 16 vCPUs (Intel Xeon).", "a search for a fragment's poses with the learned potential PET-MAD (137 atoms): 849 s on 16 vCPUs (AMD EPYC).", "a search for a step's saddles with the learned potential PET-MAD, 2 runs (137 to 191 atoms): 1,528 to 3,075 s each on 16 vCPUs (AMD EPYC, Intel Xeon).", "a search for a fragment's poses among spectators with the learned potential PET-MAD (191 atoms): 2,242 s on 16 vCPUs (AMD EPYC).", "rev-vdW-DF2 search for a saddle and its ends in our DFT code, with the learned potential PET-MAD choosing the steps (191 atoms): 4,816 s on 16 vCPUs (Intel Xeon).", "r²SCAN+rVV10 single point on a slab in our DFT code, with a search for lower electronic states, 2 runs (154 to 191 atoms): 330 to 846 s each on 16 vCPUs (AMD EPYC, Intel Xeon).", "optB88-vdW single point on a slab in our DFT code, with a search for lower electronic states, 2 runs (154 to 191 atoms): 231 to 246 s each on 16 vCPUs (Intel Xeon).", "RPBE single point on a slab in our DFT code, with a search for lower electronic states, 2 runs (154 to 191 atoms): 106 to 139 s each on 16 vCPUs (AMD EPYC, Intel Xeon).", "a run of our DFT code that needed more memory (191 atoms): 448 s on 16 vCPUs (Intel Xeon).", "rev-vdW-DF2 single point on a slab in our DFT code, with a search for lower electronic states (191 atoms): 1,041 s on 32 vCPUs (Intel Xeon).", "rev-vdW-DF2 force constants of an adsorbate by finite differences in our DFT code, 7 runs (191 atoms): 1,132 to 2,235 s each on 16 vCPUs (AMD EPYC, Intel Xeon)."]}